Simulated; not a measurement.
{"formula": "ZnAlON", "space_group": "Pca2_1", "property": "piezoelectric response", "method": {"name": "r²SCAN, from the Berry phases and stresses of strained cells, the Born charges and the vibrations at Γ, at 0 K", "program": "dft", "known_error": "In our tests of r²SCAN on three crystals like wurtzite, d₃₃ was 2 to 20% from the measured one, and a soft crystal's coefficients, or those whose electrons' and atoms' parts largely cancel, can be much further off."}, "notes": ["The coefficients are the independent ones of one domain, in Voigt's notation, with x along a and y in the plane of a and b. e is for a held strain, and d for a free crystal. Both change sign in the inverted crystal.", "The remaining notes are on the crystal's structure and ground state.", "The gap in r²SCAN is typically 20 to 30% too narrow, by our tests."], "values": {"largest_longitudinal_e_C_per_m2": 0.81, "largest_longitudinal_d_pC_per_N": 5.0, "largest_shear_d_pC_per_N": 10.8, "size_of_hydrostatic_d_pC_per_N": 1.7, "largest_longitudinal_g_mV_m_per_N": 55.5, "largest_thickness_coupling_k2_percent": 3.4, "largest_shear_thickness_coupling_k2_percent": 8.6, "largest_clamped_film_e31f_C_per_m2": 0.99, "largest_harvesting_figure_GPa": 12.2, "e_C_per_m2": {"e15": 0.66, "e24": 0.24, "e31": 0.34, "e32": -0.1, "e33": -0.81}, "d_pC_per_N": {"d15": 10.8, "d24": 4.3, "d31": 3.3, "d32": 0.0, "d33": -5.0}, "elastic_constants_GPa": {"C11": 236, "C12": 108, "C13": 90.1, "C22": 207, "C23": 91.1, "C33": 223, "C44": 55.7, "C55": 61.3, "C66": 64.4}}, "structure": {"cell": {"a": 5.38, "b": 7.073, "c": 5.049}, "sites": [["Zn", "4a", 0.1588, 0.0651, 0], ["Al", "4a", 0.0774, 0.6168, 0.1065], ["O", "4a", 0.1296, 0.5533, 0.7621], ["N", "4a", 0.0265, 0.1465, 0.6612]], "relaxed_in": "r²SCAN", "starting_structure": "a calculated one from the Open Quantum Materials Database"}, "ground_state": {"method": "r²SCAN", "program": "dft", "energy_above_hull_meV_per_atom": 65, "magnetic_order": "none"}, "notes_on_the_results": {"notes": ["The longitudinal e is largest in size along c, at −0.81 C/m². Of that, +0.50 comes from the electrons with the atoms held, and −1.31 from the atoms' shifts.", "A plate's most nearly longitudinal thickness vibration has a coupling k² of up to 3.4%, with the plate's normal along c. Along it, the static permittivity with the cell held is 9.6, and the stiffness against stretching is 223 GPa. A shear thickness vibration's k² is up to 8.6%, with the normal along a. Its motion is along (x, y, z) = (0.00, 0.00, 1.00), with an e of 0.66 C/m² in size and a stiffness at zero field of 61.3 GPa. The static permittivity along that normal is 8.6.", "In a film that its substrate holds in the plane, the transverse coefficient e₃₁,f, which is the charge on its faces for a stretch in the plane, is up to 0.99 C/m² in size, with the film's normal along (x, y, z) = (0.86, 0.00, 0.52). With that normal, e₃₁,f is −0.99 C/m² for a stretch along (x, y, z) = (−0.52, 0.00, 0.86), against −0.29 for one across that. Of the −0.99, +0.36 comes from the electrons with the atoms held, and −1.35 from the atoms' shifts. The harvesting figure e₃₁,f²/ε is up to 12.2 GPa, with the normal along (x, y, z) = (0.86, 0.00, 0.51), where the film's relative permittivity is 9.0.", "In size, the largest longitudinal d is 5.0 pC/N, along c. The largest voltage coefficient g of a plate with electrodes on its faces, which is d over the free crystal's permittivity, both along its normal, is 55.5 mV m/N, along c. The largest shear coefficient of any cut is 10.8 pC/N in size, with the field along a, and the shear in a plane that contains the field. The hydrostatic coefficient, which is the polarisation that an equal pressure on all sides gives, is 1.7 pC/N in size. For a field along the polar axis, in whichever sense gives the larger result, the least of the three principal strain coefficients is −3.3 pC/N.", "The remaining notes are on the crystal's structure and ground state.", "The crystal lies 65 meV per atom above another structure of this formula, one from OQMD in space group Pmc2_1."]}, "run_times": {"this_property": ["r²SCAN DFPT Γ-point phonons, permittivity and Born charges with their ground state (16 atoms, 72 k-points, further k-points of its own for the field's response): 36 s on 16 vCPUs (AMD EPYC).", "r²SCAN single point with Berry-phase polarisation (16 atoms, 210 k-points): 17 s on 4 vCPUs (AMD EPYC).", "r²SCAN single point with Berry-phase polarisation, 6 runs (16 atoms, 210 k-points): 8 to 13 s each on 16 vCPUs (AMD EPYC), summing to 64 s.", "Together these used 28 vCPU-minutes."]}}